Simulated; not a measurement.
{"conductor": "Cu (fcc)", "boundary": "Σ27 (115)[1-10] symmetric tilt boundary", "disorientation_deg": 31.6, "guest": "H", "series": ["The resistance that guests add to the Σ27 (115)[1-10] symmetric tilt boundary of Cu (fcc)", "The resistance that H adds to conductors' grain boundaries"], "method": "Landauer transmission at zero bias between two semi-infinite perfect crystals, from plane-wave PAW DFT in our DFT code, in r²SCAN, PBEsol and LAK (the meta-GGA of Lebeda, Aschebrock and Kümmel), all on one structure. The junction's potential comes from a slab of 163 atoms, with about 15 Å or more of each crystal, k-points that span 38 Å or more, a Gaussian smearing of 0.1 eV and no search for lower electronic states. Each crystal's potential comes from a bulk run of its own. The plane waves fade out smoothly around 510 eV in r²SCAN, 480 eV in PBEsol and 570 eV in LAK. The conductance per area, G, is averaged over the electrons' energies at 300 K, with the atoms at rest, and is summed over 978 inequivalent k-points in r²SCAN, which the program refined. With G₁ and G₂ the perfect crystals' ballistic conductances, the specific resistance is 1/G − (1/G₁ + 1/G₂)/2, a formula that takes the arriving electrons' directions to be randomised. 1 fΩ m² is 10⁻¹⁵ Ω m². Those sizes and methods are of the cell with 3.01 guests per nm². The clean boundary has the same cutoffs, in its own repeat.", "structure_found_by": "The clean boundary is flat, ordered and at 0 K. 4,129 trials on interatomic potentials, ranked by the learned potential PET-MAD, proposed its forms. r²SCAN relaxed the best in a periodic bicrystal, whose boundaries are about 12 Å apart, and this is the lowest that ended soundly, or the simplest that ties with it. It was then set between two perfect crystals at r²SCAN's lattice, which were held at the offset of that bicrystal's grains, and r²SCAN relaxed the 26 Å between them again, in a slab with about 7 Å or more of each. At 1.0 guests per nm², a learned potential proposed the guest's sites, r²SCAN relaxed 8 of them, and the lowest sound one was taken. Each denser cell starts from that site in a smaller repeat, with no new search, so it needn't be the lowest form at its coverage, and whether it would form wasn't calculated. Every cell was relaxed as a bicrystal with guests at one of its two boundaries, whose grains could part and slide, and then between perfect crystals as the clean one was. The guests are an ordered array, and not a random one. The dilute guest had no moment over 0.1 μB, so no cell has spin.", "tests": "On 15 ordered grain boundaries in 11 conductors, 25 Å of each crystal in the slab changed the resistance by at most 0.5%. Relaxing a region about 10 Å thicker around each of those boundaries changed its resistance by at most 2%. As a second code, SIESTA with TBtrans repeated 200 of our smaller ordered boundaries in PBEsol, on the same structures and by the same formula. Of those, 95 had a guest, and 183 were drawn at random. It gave no result on 2 more. Our DFT code's whole resistance differed from SIESTA's by a median 1.3%, and by at most 20%. In seven null tests, in which the guest was the host's own atom in a shaken supercell, the resistance came within 1.5% of the clean boundary's, and our margin for a real change is twice that. Without the refined run, what the guests add in the main method moved by a median 0.2% of the clean boundary's resistance, and by at most 3%, in 51 cells of 19 cases. A null test at copper's coherent twin was then 3.6% off, so without that run the margin is 7% at a boundary that reflects under a tenth.", "lab_check": "We found no usable measurement of what a known amount of an impurity adds to a boundary's resistance. On elemental metals' clean boundaries this method missed its lab check, as in earlier studies, since real polycrystals resisted up to several times as much.", "doubts": ["Some of these results are doubtful; see the notes after them."], "the_dilute_site": {"about": "In r²SCAN, PBEsol and RPBE, on r²SCAN's structures, scaled to each method's lattice, at a fixed length and at 0 K. A negative energy favours the boundary over the guest's lowest site in the bulk. In 20 tests, twice the area moved such an energy by about 0.04 eV on average (3 to 6% of the mean size), and by 0.2 eV at most. The lab check above isn't of these energies.", "sort": "an added atom", "distance_from_the_boundary's_plane_A": 2.8, "segregation_energy_eV": {"r²SCAN": -0.14, "PBEsol": -0.13, "RPBE": -0.1}}, "by_coverage": [{"guests_per_nm2": 1.0, "guests'_spacing_along_their_rows_and_between_those_A": [7.6, 13.2], "doubts": ["Some of these results are doubtful; see the notes after them."], "results": {"r²SCAN": {"specific_resistance_fOhm_m2": 0.146, "conductance_per_fOhm_m2": 0.9702, "perfect_crystal's_ballistic_conductance_per_fOhm_m2": 1.13, "percent_of_channels_reflected": 14.1, "program's_estimate_of_the_k_sum's_error_in_the_conductance_percent": 0.3}, "PBEsol": {"specific_resistance_fOhm_m2": 0.144, "conductance_per_fOhm_m2": 0.9741, "perfect_crystal's_ballistic_conductance_per_fOhm_m2": 1.13, "percent_of_channels_reflected": 14.0, "program's_estimate_of_the_k_sum's_error_in_the_conductance_percent": 0.3}, "LAK": {"specific_resistance_fOhm_m2": 0.15, "conductance_per_fOhm_m2": 0.9641, "perfect_crystal's_ballistic_conductance_per_fOhm_m2": 1.13, "percent_of_channels_reflected": 14.4, "program's_estimate_of_the_k_sum's_error_in_the_conductance_percent": 0.3}}, "clean_boundary's_specific_resistance_fOhm_m2": {"r²SCAN": 0.122, "PBEsol": 0.122, "LAK": 0.124}, "added_resistance_fOhm_m2": {"r²SCAN": 0.024, "PBEsol": 0.022, "LAK": 0.025}, "added_as_percent_of_the_clean": {"r²SCAN": 20, "PBEsol": 18, "LAK": 20}, "agreement": "All 3 methods with a value have it raise the resistance, by 18% to 20%.", "in_r²SCAN": {"guest's_neighbours_within_1.25_times_its_shortest_bonds_A": {"Cu": [1.82, 1.82, 1.83, 1.83, 1.85, 2.01]}, "widening_over_the_clean_boundary_A": 0.02, "grains'_slide_from_the_start_A": 0.0, "largest_change_in_a_distance_under_3.5_A_from_the_start_A": 0.02, "guest's_Bader_charge_e": -0.29}, "notes_on_the_results": {"doubts": ["In r²SCAN and PBEsol and LAK this cell or the clean one lacks the second, refined self-consistent run, so their difference is less sure.", "An atom moved by 0.4 Å in the last relaxation, so this form differs from the bicrystal's."]}}, {"guests_per_nm2": 3.01, "guests'_spacing_along_their_rows_and_between_those_A": [2.5, 13.1], "doubts": ["Some of these results are doubtful; see the notes after them."], "results": {"r²SCAN": {"specific_resistance_fOhm_m2": 0.225, "conductance_per_fOhm_m2": 0.9011, "perfect_crystal's_ballistic_conductance_per_fOhm_m2": 1.13, "percent_of_channels_reflected": 20.2, "program's_estimate_of_the_k_sum's_error_in_the_conductance_percent": 0.4}, "PBEsol": {"specific_resistance_fOhm_m2": 0.217, "conductance_per_fOhm_m2": 0.9088, "perfect_crystal's_ballistic_conductance_per_fOhm_m2": 1.13, "percent_of_channels_reflected": 19.7, "program's_estimate_of_the_k_sum's_error_in_the_conductance_percent": 0.4}, "LAK": {"specific_resistance_fOhm_m2": 0.235, "conductance_per_fOhm_m2": 0.8909, "perfect_crystal's_ballistic_conductance_per_fOhm_m2": 1.13, "percent_of_channels_reflected": 20.9, "program's_estimate_of_the_k_sum's_error_in_the_conductance_percent": 0.5}}, "clean_boundary's_specific_resistance_fOhm_m2": {"r²SCAN": 0.122, "PBEsol": 0.122, "LAK": 0.124}, "added_resistance_fOhm_m2": {"r²SCAN": 0.103, "PBEsol": 0.095, "LAK": 0.111}, "added_as_percent_of_the_clean": {"r²SCAN": 85, "PBEsol": 78, "LAK": 89}, "agreement": "All 3 methods with a value have it raise the resistance, by 78% to 89%.", "in_r²SCAN": {"guest's_neighbours_within_1.25_times_its_shortest_bonds_A": {"Cu": [1.84, 1.84, 1.86, 1.86, 1.88, 2.01]}, "widening_over_the_clean_boundary_A": 0.07, "grains'_slide_from_the_start_A": 0.01, "largest_change_in_a_distance_under_3.5_A_from_the_start_A": 0.09, "guest's_Bader_charge_e": -0.3}, "notes_on_the_results": {"doubts": ["In r²SCAN and PBEsol and LAK this cell or the clean one lacks the second, refined self-consistent run, so their difference is less sure."]}}], "the_boundary": {"about": "In r²SCAN, for the clean boundary in the periodic bicrystal. A bond joins atoms within 3.05 Å. An atom is disturbed if its neighbours lie, as a root mean square, over a tenth of the shortest bond from their places in either grain. The grains are distorted even in their middles, so the bicrystal's two boundaries interact. ", "lattice_constants_A": [3.576, 3.576, 3.576], "energy_J_m2": 0.767, "excess_volume_A3_per_A2": 0.1, "repeat's_area_A2": 33.2, "the_boundary's_plane_is": "a glide plane", "disturbed_atoms_per_nm2": 72.3, "net_bonds_missing_per_nm2": 6.0, "shortest_distances_A": {"bicrystal": {"Cu–Cu": 2.41}, "bulk": {"Cu–Cu": 2.53}}}, "structure_at_3.01_guests_per_nm2": {"guest's_place_among_the_atoms_between_counted_from_0": 29, "repeat_in_the_plane_A": [[2.5284, 0.0, 0.0], [0.0, 13.1378, 0.0]], "lower_crystal": {"fills_the_heights_below_A": -0.288, "vectors_A": [[-2.5284, 0.0, 0.0], [1.2642, -6.5689, 0.0], [0.0, 2.4329, 0.6881]], "atoms_A": [["Cu", -0.003, 3.288, 6.249]]}, "atoms_between_A": [["Cu", 2.525, 7.675, 0.054], ["Cu", 1.261, 1.094, 0.045], ["Cu", 2.525, 10.111, 0.753], ["Cu", 1.261, 3.525, 0.726], ["Cu", 2.525, 12.541, 1.433], ["Cu", 1.261, 5.968, 1.412], ["Cu", 2.525, 1.823, 2.102], ["Cu", 1.261, 8.414, 2.119], ["Cu", 2.526, 4.249, 2.765], ["Cu", 1.261, 10.86, 2.826], ["Cu", 2.526, 6.692, 3.454], ["Cu", 1.261, 0.144, 3.507], ["Cu", 2.526, 9.166, 4.178], ["Cu", 1.262, 2.544, 4.164], ["Cu", 2.526, 11.618, 4.908], ["Cu", 1.262, 4.96, 4.798], ["Cu", 2.526, 0.865, 5.609], ["Cu", 1.262, 7.437, 5.471], ["Cu", 2.526, 3.258, 6.233], ["Cu", 1.262, 9.939, 6.232], ["Cu", -0.002, 5.71, 6.791], ["Cu", 1.262, 12.344, 7.053], ["Cu", -0.002, 8.213, 7.463], ["Cu", 1.262, 1.579, 7.707], ["Cu", 1.262, 4.039, 8.245], ["Cu", -0.002, 10.622, 8.344], ["Cu", 1.262, 6.509, 8.742], ["Cu", 1.262, 8.802, 9.523], ["Cu", 2.527, 12.941, 9.349], ["H", 1.262, 1.102, 9.662], ["Cu", 2.527, 2.462, 9.795], ["Cu", -0.002, 4.992, 10.197], ["Cu", 1.263, 11.03, 10.525], ["Cu", 1.263, 6.94, 11.166], ["Cu", -0.001, 9.02, 11.652], ["Cu", 1.263, 0.993, 11.538], ["Cu", 1.263, 3.564, 11.702], ["Cu", -0.001, 12.054, 12.351], ["Cu", -0.001, 5.498, 12.737], ["Cu", 1.263, 10.093, 13.396], ["Cu", -0.001, 2.488, 13.443], ["Cu", 1.264, 7.518, 13.636], ["Cu", 1.263, 0.385, 13.921], ["Cu", 1.263, 4.524, 14.581], ["Cu", -0.001, 11.557, 14.866], ["Cu", -0.001, 8.981, 15.281], ["Cu", 0.0, 6.463, 15.72], ["Cu", 1.264, 2.259, 15.557], ["Cu", 1.264, 13.082, 16.32], ["Cu", 0.0, 4.075, 16.722], ["Cu", 1.264, 10.594, 16.795], ["Cu", 1.264, 8.138, 17.298], ["Cu", 0.0, 1.643, 17.601], ["Cu", 1.264, 5.792, 17.985], ["Cu", 0.0, 12.264, 18.259], ["Cu", 0.0, 9.82, 18.808], ["Cu", 1.264, 3.377, 18.818], ["Cu", 1.264, 0.86, 19.579], ["Cu", 0.0, 7.439, 19.43], ["Cu", 1.265, 11.523, 20.251], ["Cu", 0.0, 5.057, 20.132], ["Cu", 1.265, 9.111, 20.877], ["Cu", 0.0, 2.596, 20.865], ["Cu", 1.265, 6.714, 21.535], ["Cu", 0.001, 0.121, 21.594], ["Cu", 1.265, 4.291, 22.215], ["Cu", 0.001, 10.813, 22.282], ["Cu", 1.265, 1.845, 22.925], ["Cu", 0.001, 8.391, 22.943], ["Cu", 1.265, 12.535, 23.634], ["Cu", 0.001, 5.971, 23.61], ["Cu", 1.265, 10.092, 24.321], ["Cu", 0.001, 3.542, 24.29], ["Cu", 1.265, 7.661, 25.0], ["Cu", 0.001, 1.106, 24.99]], "upper_crystal": {"fills_the_heights_above_A": 25.333, "vectors_A": [[2.5284, 0.0, 0.0], [-1.2642, 6.5689, 0.0], [0.0, -2.4329, 0.6881]], "atoms_A": [["Cu", 1.265, 3.287, 18.795]]}}, "notes_on_the_results": {"doubts": ["The bicrystal in which it was searched was distorted even in its grains' middles, so thicker grains may have another form."]}, "run_times": ["r²SCAN relaxation between two leads, in our DFT code (114 atoms): 21 s on one H200.", "r²SCAN relaxation of a bicrystal and its third vector, in our DFT code, 2 runs (216 to 217 atoms): 140 to 174 s each on 32 vCPUs (AMD EPYC, AMD EPYC 9755).", "r²SCAN relaxation between two leads, in our DFT code, in which at least one calculation stopped for want of memory: 433 s on 32 vCPUs (AMD EPYC).", "r²SCAN relaxation between two leads, in our DFT code (343 atoms): 81 s on one H100.", "r²SCAN transmission in our DFT code, 2 runs (162 to 487 atoms): 101 to 902 s each on one H100.", "PBEsol transmission in our DFT code (487 atoms): 943 s on one H100.", "LAK transmission in our DFT code, 2 runs (162 to 487 atoms): 130 to 1,283 s each on one H100.", "PBEsol transmission in our DFT code, 2 runs (162 to 163 atoms): 1,257 to 2,421 s each on 32 vCPUs (AMD EPYC).", "r²SCAN relaxation of a bicrystal and its third vector, in our DFT code, 2 runs (72 to 73 atoms): 66 to 250 s each on 16 vCPUs (AMD EPYC 9755, Intel Xeon).", "r²SCAN relaxation between two leads, in our DFT code (115 atoms): 666 s on 32 vCPUs (Intel Xeon).", "r²SCAN transmission in our DFT code (163 atoms): 6,716 s on 32 vCPUs (Intel Xeon).", "LAK transmission in our DFT code (163 atoms): 3,380 s on 32 vCPUs (AMD EPYC)."]}